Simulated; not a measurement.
{"formula": "Rb2Se5", "space_group": "P2_12_12_1", "property": "effective masses", "method": {"name": "r²SCAN+rVV10 without spin–orbit coupling or phonons, as the bare bands' conductivity masses, averaged over each edge's carriers at 300 K", "program": "The DFT code and BoltzTraP2 26.3.1", "known_error": "We have no test on bands as narrow as its holes', whose masses depend strongly on the functional, and whose real carriers often hop as small polarons, while in our tests the electrons' masses of 12 semiconductors were 8% off HSE06's."}, "notes": ["A carrier's mass is the harmonic mean over directions.", "The distance to the next band is the least at one k-point, among the states within 0.1 eV of the edge.", "Coordinates of k are in the reciprocal axes of the conventional cell."], "caution": "The crystal's structure or ground state is in some doubt; see the notes after the results.", "values": {"electron_mass_mₑ": 1.1, "electron_masses_by_direction_mₑ": {"along c": 0.61, "along a": 1.5, "along b": 2.9}, "electron_density_of_states_mass_mₑ": 1.8, "effective_density_of_conduction_states_at_300_K_per_cm3": 6e+19, "conduction_bottom_at": "near k = (0, 0.2, 0)", "distance_to_the_next_conduction_band_eV": 0.16, "hole_mass_mₑ": 3.6, "hole_masses_by_direction_mₑ": {"along a": 2.0, "along b": 3.8, "along c": 13}, "hole_density_of_states_mass_mₑ": 4.5, "effective_density_of_valence_states_at_300_K_per_cm3": 2.4e+20, "valence_top_at": "Γ", "distance_to_the_next_valence_band_eV": 0.0}, "structure": {"cell": {"a": 6.813, "b": 7.134, "c": 18.022}, "sites": [["Rb", "4a", 0.0895, 0.2448, 0.1595], ["Rb", "4a", 0.1143, 0.4152, 0.5101], ["Se", "4a", 0.0371, 0.624, 0.7958], ["Se", "4a", 0.0742, 0.747, 0.163], ["Se", "4a", 0.0781, 0.361, 0.8752], ["Se", "4a", 0.0975, 0.9212, 0.5158], ["Se", "4a", 0.2476, 0.8587, 0.8473]], "relaxed_in": "r²SCAN+rVV10", "starting_structure": "a measured one from the Crystallography Open Database"}, "ground_state": {"method": "r²SCAN+rVV10", "program": "dft", "energy_above_hull_meV_per_atom": 0, "magnetic_order": "none"}, "notes_on_the_results": {"notes": ["The remaining notes are on the crystal's structure and ground state.", "At its size, the gap in r²SCAN+rVV10 is typically 20 to 40% too narrow, by our tests, and can be under half the real one."]}, "run_times": {"this_property": ["r²SCAN+rVV10 single point with band energies, 6 runs (28 atoms, 12 k-points): from 39 s (bands at 18 k-points) to 7.5 min (bands at 320 k-points) on 16 vCPUs (AMD EPYC), summing to 23 min.", "r²SCAN+rVV10 single point with band energies (28 atoms, 12 k-points, bands at 1 k-point): 29 s on 4 vCPUs (AMD EPYC).", "BoltzTraP2, band interpolation and Boltzmann transport (28 atoms, 11 bands, 572 irreducible k-points): 9 s on 4 vCPUs (AMD EPYC).", "Together these used 6.2 vCPU-hours."]}}